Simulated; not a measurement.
{"formula": "AgMg2InS4", "space_group": "Cm", "property": "second-order optical susceptibility", "method": {"name": "r²SCAN perturbation theory to third order, for the electrons at low frequency with the ions held", "program": "The DFT code, with our own scripts for the figures over directions", "known_error": "In our tests on CdTe, ZnGeP₂, GaAs and ZnO, whose gaps in r²SCAN are under 1.5 eV, the largest entries were 1.2, 1.2, 1.35 and 3.2 times those measured with infrared light (ZnO's by Zu et al., arXiv:2304.14532), and a smaller entry was far rougher."}, "notes": ["The response has local fields but no excitons, and keeps r²SCAN's own gap, which is about 1.1 eV on its k-mesh, though a mesh can miss the band edges.", "d is half of χ⁽²⁾, in Voigt's notation with x along a, y along b and z normal to both. Symmetry, and Kleinman's at low frequency, gives the entries that aren't listed, and all change sign in the inverted crystal.", "A powder's d is Kurtz and Perry's root mean square over orientations, which ignores phase matching. The largest d is a size, without its sign.", "The remaining notes are on the crystal's structure and ground state.", "r²SCAN puts Cu's and Ag's filled d levels too high, so such a compound's gap is typically 0.6 to 1.1 eV too narrow, and can close."], "structure": {"cell": {"a": 14.794, "b": 4.067, "c": 7.064, "beta": 117.36}, "sites": [["Ag", "2a", 0, 0, 0], ["Mg", "2a", 0.2298, 0, 0.5718], ["Mg", "2a", 0.7373, 0, 0.086], ["In", "2a", 0.4774, 0, 0.513], ["S", "2a", 0.1899, 0, 0.1998], ["S", "2a", 0.4143, 0, 0.7735], ["S", "2a", 0.6698, 0, 0.6888], ["S", "2a", 0.9283, 0, 0.2777]], "relaxed_in": "r²SCAN", "starting_structure": "a calculated one, made by putting other elements into a structure from the Materials Project or the Crystallography Open Database and relaxing it with the learned potential PET-OMat"}, "values": {"powder_d_pm_per_V": 6.46, "largest_d_with_pump_and_harmonic_polarised_alike_pm_per_V": 11.0, "light_polarised_for_that_d": "at θ = 85° from z and φ = 127° from x", "d_pm_per_V": {"d12": 9.25, "d31": -3.2, "d11": 0.98, "d33": -0.84, "d32": 0.31, "d13": -0.07}, "refractive_indices_for_light_polarised": {"at θ = 60° from z and φ = 0° from x": 2.216, "along b": 2.233, "at θ = 30° from z and φ = 180° from x": 2.235}, "miller_ratio_pm_per_V": 0.104}, "ground_state": {"method": "r²SCAN", "program": "dft", "energy_above_hull_meV_per_atom": 37, "magnetic_order": "none"}, "notes_on_the_results": {"notes": ["Miller's ratio is the powder's d over the cube of the mean linear susceptibility. The run bounds its own numerical error at 0.01 pm/V in an entry of d."]}, "run_times": {"this_property": ["r²SCAN DFPT Raman tensors and χ⁽²⁾ with their ground state (8 atoms, 48 k-points, 972-point k-mesh for the density and further k-points of its own for the field's response): 6.5 min on 16 vCPUs (AMD EPYC)."]}}